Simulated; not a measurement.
{"formula": "YAg6Si2", "space_group": "P4/mmm", "property": "optical response and colour of a metal", "method": {"name": "r²SCAN", "program": "dft", "known_error": "In our tests on 21 metals, its reflectance near 633 nm missed the measured one by 4 percentage points in the median, but by 19 to 28 in copper, TiN and AuAl₂, and in an earlier test by 38 in VN."}, "notes": ["The spectrum is that of independent particles, without local fields or spin–orbit coupling. The free electrons' damping isn't calculated, but taken as 0.1 eV. The transitions between bands are smeared by 0.1 eV, and their lifetimes, which would smooth peaks and dips, are left out.", "A reflectance is a flat surface's at normal incidence, and the colour is that of its mirror reflection in daylight. They and ε are means over polarisations. The film is free-standing and has that mean ε, and the sunlight is AM1.5G. The sphere is far smaller than the wavelength, and a value for a range is a mean over photon energy.", "r²SCAN puts the filled d bands of Ag too high, so any transitions from them begin too low, in a true metal by some tenths of an eV.", "The lowest plasmon is taken as the first energy at which ε₁ rises through zero with an ε₂ under 2, or under 5 if that zero is sharp. The strongest peak of energy loss can lie far higher. Over 8 eV ε₁ often grazes zero, so the plasmon can be many eV wide, and another zero could have counted. Its energy hasn't been tested against measurement."], "structure": {"cell": {"a": 4.131, "c": 9.448}, "sites": [["Y", "1a", 0, 0, 0], ["Ag", "1b", 0, 0, 0.5], ["Ag", "1d", 0.5, 0.5, 0.5], ["Ag", "4i", 0, 0.5, 0.2811], ["Si", "2h", 0.5, 0.5, 0.1206]], "relaxed_in": "r²SCAN", "starting_structure": "a calculated one from the Alexandria database"}, "values": {"unscreened_plasma_energy_of_free_electrons_eV": 5.21, "least_unscreened_plasma_energy_over_polarisations_eV": 4.98, "polarisation_of_plasmon_and_onset": "along c", "lowest_plasmon_eV": 10.81, "interband_onset_eV": null, "reflectance_percent": {"450 nm": 51, "550 nm": 53, "633 nm": 63, "650 nm": 65}, "permittivity_at_633_nm": {"ε1": -8.2, "ε2": 11}, "interband_ε2": {"0.5 eV": 85, "0.75 eV": 51, "1 eV": 33, "1.25 eV": 21, "1.5 eV": 18, "2 eV": 10, "3 eV": 8.5, "5 eV": 5.9}, "plasmonic_quality_−ε1/ε2_at_633_nm": 0.76, "colour_CIELAB": {"L*": 79, "a*": 5, "b*": 4, "C*": 7}, "sunlight_absorbed_by_an_opaque_piece_percent": 34, "daylight_through_a_10_nm_film_percent": 38, "width_of_hyperbolic_range_eV": 0.0, "absorption_of_a_small_sphere_in_water_um2_per_um3": {"400 to 700 nm": 24, "700 to 1350 nm": 4.7}, "mean_interband_ε2_from_800_to_2500_nm": 38}, "ground_state": {"method": "r²SCAN", "program": "dft", "energy_above_hull_meV_per_atom": 30, "magnetic_order": "none"}, "notes_on_the_results": {"notes": ["The free electrons' plasma energy is 5.21 eV (5.0 across c and 5.6 along c). The plasmon is given for light polarised along c, where the crystal conducts best. With the transitions between bands, the lowest plasmon lies at 10.81 eV, where that polarisation's ε₁ rises through zero and ε₂, with the free electrons' part, is 1.5.", "For light polarised along c, the ε₂ of the transitions between bands is already over 1 at 0.3 eV, the lowest energy that is looked at, so no onset is given. A clear window, in which it stays under 1 just above the plasmon, is looked for only where the plasmon lies under 5 eV.", "At 633 nm, by axis, ε is −6.3 + 11i across c and −12 + 12i along c. Depending on the polarisation, it reflects 59% across c and 71% along c, a contrast of 12 points.", "The absorption of a small sphere of it in water has no strong, clear peak between 0.5 and 5 eV, but rises to 86 μm² per μm³ by 5 eV. The sphere's plasmon needs ε₁ near −3.5 and a small ε₂.", "From 3.10 eV to 3.22 eV, ε₁ is negative for one polarisation and positive for another. But to count as hyperbolic it has to be larger in size than ε₂ in both, and no such range is 0.05 eV wide. Within that stretch it comes nearest at 3.16 eV, where ε is 0.22 + 10i across c and −2.7 + 7.4i along c."]}, "run_times": {"this_property": ["r²SCAN single point with independent-particle optics (9 atoms, 384 k-points, 192-point k-mesh for the optics, 122 bands, k·p interpolation between the k-points): 64 s on 4 vCPUs (AMD EPYC)."]}}